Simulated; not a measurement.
{"material": "amorphous Nb₀.₆Sc₀.₄O₁.₈N₀.₂ on InAs", "family": "amorphous insulators on silicon, germanium and other cubic channels", "design": {"channel": "InAs", "host": "Nb", "guest": "Sc", "share": 0.4, "nitrogen": 0.1}, "what": "one periodic stack of amorphous Nb₀.₆Sc₀.₄O₁.₈N₀.₂ and InAs(001), with two interfaces", "formula": "In48Nb30Sc20As40N12O99", "method": "A stack is periodic, with two abrupt interfaces on InAs(001), and has no native oxide, interlayer, hydrogen or fixed charge. Both of the channel's faces end in In. The insulator has just enough extra anions to take the electrons of the faces' cut bonds. The insulator was melted and quenched between the faces by the learned potential PET-MAD, with every mass set to 25 u, under restraints that keep the channel whole, its back bonds free of anions, the anions apart and the film unpolarised. Then r²SCAN relaxed it for up to about eight steps at one k-point, with the channel's inner planes held, and lined up the two sides by the potentials at their atoms. The insulator's edges are medians over 6 cells of the glass alone, which PET-MAD quenched and r²SCAN relaxed. They are from PBE0 with 1/ε∞ of exact exchange, in one snapshot of PET-MAD's zero-point and 300 K vibrations. The channel's edges are HSE06's at r²SCAN's lattice, with the valence edge raised as spin–orbit coupling raises r²SCAN's. The code is our DFT code, but for the channel's lattice and spin–orbit shift and the glass's ε∞, which are VASP's.", "check_against_measurements": {"summary": "This method failed its check, against internal photoemission from one group on 12 channels and photoemission from seven groups on silicon. Between channels, a change in the insulator's conduction edge over the channel's valence edge was 0.68 eV off (root mean square), where 0.5 was allowed and predicting no change gives 0.70. A change of insulator was 0.69 eV off for electrons, against 0.64, and 0.87 for holes, against 0.92. Without silica, both were about twice as far off as predicting no change. Against internal photoemission, the conduction edges of insulators other than silica lay 0.5 eV too low on silicon, on average, and 0.5 eV too high on germanium. Barriers for holes were 0.7 eV too high on average, and Al₂O₃'s and HfO₂'s on silicon 0.9 to 2.3 eV too high. Nine of the alloy channels weren't compared, SiGe among them. The channel's gap, which the barrier for electrons subtracts, is unchecked, as are the density, the permittivity and the bonds.", "properties": {}}, "caveats": ["The potential feels no long-range field, and it sets where the ions near the interface end up, and so the interface's dipole. Melting eight pairs again in r²SCAN moved their mean barriers by up to 0.7 eV, and the standard errors leave that out.", "A stack has a gap if r²SCAN gives it over 0.3 eV at its one k-point. The others are averaged in, and the mean is unsound if they are the majority.", "By our own rule, a cell is partly crystallised if its cations' strongest Bragg peak is over half a perfect crystal's. Glassy ones have 0.15 to 0.4 of it, and some lie between.", "The hybrid's gaps of these glasses can miss those of real films by about 2 eV either way. Silica's is 9.9 eV against a measured 8.9 (Afanas'ev and Stesmans, 2000)."], "this_stack": {"electron_barrier_ev": 2.279, "hole_barrier_ev": 2.253, "r2scan_gap_at_one_k_point_ev": 1.218}, "mean_of_all_stacks": {"electron_barrier_ev": 2.136, "hole_barrier_ev": 2.397, "percent_with_a_gap": 100.0}, "partly_crystallised": false, "strongest_bragg_peak_of_the_cations": 0.314, "mean_atom_of_the_channel_faces": {"bonds_to_insulator_anions": 2.188, "bonds_to_insulator_cations": 0.125, "bonds_along_the_face": 0.0, "share_with_under_four_bonds": 0.062}, "largest_force_left_ev_angstrom": 0.345, "quench_ps": 13.8, "structure_from_learned_potential": {"lattice_angstrom": [[12.219, 0.0, 0.0], [0.0, 12.219, 0.0], [0.0, 0.0, 33.489]], "sites_fractional": [["In", 0.9849, 0.0079, 0.4442], ["In", 0.2356, 0.2326, 0.455], ["In", 0.0332, 0.5352, 0.4665], ["In", 0.2713, 0.7882, 0.4528], ["In", 0.5084, 0.9708, 0.4506], ["In", 0.7592, 0.2916, 0.4681], ["In", 0.5132, 0.5256, 0.4567], ["In", 0.8469, 0.7559, 0.4713], ["As", 0.1252, 0.382, 0.4153], ["As", 0.3854, 0.123, 0.4133], ["As", 0.1228, 0.8783, 0.407], ["As", 0.3758, 0.6364, 0.412], ["As", 0.6251, 0.3821, 0.4132], ["As", 0.856, 0.149, 0.4115], ["As", 0.652, 0.8558, 0.4128], ["As", 0.8867, 0.6177, 0.4126], ["In", 0.0005, 0.2541, 0.3662], ["In", 0.2551, 0.006, 0.3643], ["In", 0.9984, 0.7459, 0.3638], ["In", 0.2511, 0.4993, 0.366], ["In", 0.5022, 0.2531, 0.3658], ["In", 0.7468, 0.0014, 0.366], ["In", 0.5115, 0.7586, 0.3649], ["In", 0.7506, 0.5028, 0.3655], ["As", 0.125, 0.125, 0.3193], ["As", 0.375, 0.375, 0.3193], ["As", 0.125, 0.625, 0.3193], ["As", 0.375, 0.875, 0.3193], ["As", 0.625, 0.125, 0.3193], ["As", 0.875, 0.375, 0.3193], ["As", 0.625, 0.625, 0.3193], ["As", 0.875, 0.875, 0.3193], ["In", 0.0, 0.0, 0.2736], ["In", 0.25, 0.25, 0.2736], ["In", 0.0, 0.5, 0.2736], ["In", 0.25, 0.75, 0.2736], ["In", 0.5, 0.0, 0.2736], ["In", 0.75, 0.25, 0.2736], ["In", 0.5, 0.5, 0.2736], ["In", 0.75, 0.75, 0.2736], ["As", 0.125, 0.375, 0.228], ["As", 0.375, 0.125, 0.228], ["As", 0.125, 0.875, 0.228], ["As", 0.375, 0.625, 0.228], ["As", 0.625, 0.375, 0.228], ["As", 0.875, 0.125, 0.228], ["As", 0.625, 0.875, 0.228], ["As", 0.875, 0.625, 0.228], ["In", 0.0, 0.25, 0.1824], ["In", 0.25, 0.0, 0.1824], ["In", 0.0, 0.75, 0.1824], ["In", 0.25, 0.5, 0.1824], ["In", 0.5, 0.25, 0.1824], ["In", 0.75, 0.0, 0.1824], ["In", 0.5, 0.75, 0.1824], ["In", 0.75, 0.5, 0.1824], ["As", 0.125, 0.125, 0.1368], ["As", 0.375, 0.375, 0.1368], ["As", 0.125, 0.625, 0.1368], ["As", 0.375, 0.875, 0.1368], ["As", 0.625, 0.125, 0.1368], ["As", 0.875, 0.375, 0.1368], ["As", 0.625, 0.625, 0.1368], ["As", 0.875, 0.875, 0.1368], ["In", 0.9981, 0.0094, 0.0894], ["In", 0.2425, 0.2524, 0.0908], ["In", 0.0008, 0.5007, 0.0925], ["In", 0.2446, 0.7559, 0.0912], ["In", 0.4977, 0.0029, 0.0911], ["In", 0.7429, 0.2583, 0.0905], ["In", 0.5013, 0.5052, 0.0898], ["In", 0.7507, 0.7494, 0.0931], ["As", 0.1172, 0.3795, 0.0435], ["As", 0.3733, 0.1347, 0.0453], ["As", 0.1389, 0.8935, 0.0453], ["As", 0.3821, 0.6414, 0.0442], ["As", 0.6334, 0.396, 0.0403], ["As", 0.8762, 0.1524, 0.0437], ["As", 0.6353, 0.8815, 0.0496], ["As", 0.8837, 0.6325, 0.0481], ["In", 0.963, 0.3099, 0.9912], ["In", 0.2834, 0.0057, 0.9908], ["In", 0.9976, 0.7765, 0.0064], ["In", 0.2682, 0.4923, 0.0075], ["In", 0.4876, 0.2765, 0.0026], ["In", 0.7766, 0.9987, 0.0027], ["In", 0.5055, 0.7758, 0.9989], ["In", 0.7673, 0.5289, 0.9949], ["Nb", 0.6113, 0.6, 0.9036], ["Nb", 0.5396, 0.34, 0.6669], ["Sc", 0.1219, 0.879, 0.8132], ["Sc", 0.128, 0.517, 0.6651], ["Nb", 0.5237, 0.0279, 0.9438], ["O", 0.8114, 0.9883, 0.7357], ["O", 0.6433, 0.8651, 0.6349], ["O", 0.5214, 0.6961, 0.6701], ["N", 0.7613, 0.6359, 0.9417], ["Nb", 0.0222, 0.2211, 0.6777], ["O", 0.5484, 0.8907, 0.8193], ["O", 0.3165, 0.3099, 0.9003], ["O", 0.315, 0.4852, 0.5542], ["O", 0.8514, 0.6648, 0.6361], ["Nb", 0.5865, 0.0426, 0.8332], ["O", 0.5774, 0.971, 0.7048], ["O", 0.4848, 0.0709, 0.7785], ["O", 0.7612, 0.0732, 0.6579], ["Nb", 0.5873, 0.2891, 0.7778], ["Nb", 0.0508, 0.7723, 0.9011], ["O", 0.8722, 0.4294, 0.9616], ["O", 0.1065, 0.3474, 0.6811], ["Nb", 0.7295, 0.9599, 0.6903], ["O", 0.7514, 0.5857, 0.7111], ["N", 0.1386, 0.7292, 0.7834], ["Sc", 0.2455, 0.6276, 0.8185], ["O", 0.1518, 0.0936, 0.8899], ["Sc", 0.2727, 0.3113, 0.6545], ["O", 0.2299, 0.1748, 0.828], ["Nb", 0.5459, 0.7607, 0.6108], ["N", 0.8189, 0.4062, 0.636], ["O", 0.2405, 0.6486, 0.6464], ["Nb", 0.1993, 0.039, 0.6996], ["O", 0.1192, 0.1023, 0.4711], ["O", 0.7084, 0.49, 0.8895], ["O", 0.6667, 0.4162, 0.7845], ["O", 0.3983, 0.7013, 0.8172], ["O", 0.2783, 0.4639, 0.6894], ["O", 0.0638, 0.6907, 0.6995], ["O", 0.656, 0.9389, 0.9598], ["Sc", 0.9682, 0.0113, 0.7531], ["Sc", 0.4514, 0.8469, 0.7008], ["Sc", 0.9159, 0.956, 0.5437], ["Nb", 0.7396, 0.7989, 0.9413], ["O", 0.2893, 0.1276, 0.7457], ["O", 0.0752, 0.7344, 0.9534], ["Sc", 0.3387, 0.8707, 0.5408], ["O", 0.0412, 0.5253, 0.6132], ["Nb", 0.6997, 0.5556, 0.5309], ["O", 0.6703, 0.6964, 0.5888], ["O", 0.4555, 0.3176, 0.5521], ["Sc", 0.4642, 0.1077, 0.7204], ["O", 0.9511, 0.669, 0.8827], ["O", 0.8833, 0.663, 0.7631], ["O", 0.2899, 0.0284, 0.5523], ["Nb", 0.4618, 0.4795, 0.5722], ["N", 0.4548, 0.4261, 0.63], ["Sc", 0.8824, 0.9605, 0.8562], ["O", 0.046, 0.2179, 0.9503], ["Nb", 0.6041, 0.9747, 0.5558], ["O", 0.6205, 0.1953, 0.8206], ["O", 0.7925, 0.233, 0.5776], ["Nb", 0.1547, 0.4791, 0.5662], ["O", 0.7337, 0.0112, 0.8334], ["O", 0.7606, 0.9439, 0.5696], ["O", 0.9537, 0.8174, 0.5707], ["O", 0.111, 0.9198, 0.749], ["Nb", 0.1089, 0.439, 0.8579], ["O", 0.0169, 0.4567, 0.8986], ["N", 0.0191, 0.0417, 0.8105], ["O", 0.3743, 0.0797, 0.9358], ["O", 0.4416, 0.3253, 0.7783], ["O", 0.8431, 0.8342, 0.9826], ["O", 0.6435, 0.6301, 0.7811], ["O", 0.903, 0.2852, 0.5051], ["Sc", 0.9686, 0.6753, 0.8149], ["Nb", 0.7805, 0.5431, 0.7804], ["O", 0.8866, 0.9196, 0.4866], ["Sc", 0.7929, 0.2294, 0.6385], ["O", 0.3959, 0.8372, 0.6399], ["O", 0.2583, 0.2056, 0.518], ["O", 0.1644, 0.7674, 0.8637], ["Nb", 0.1608, 0.7754, 0.7299], ["O", 0.7267, 0.6918, 0.5081], ["Nb", 0.2477, 0.8035, 0.6383], ["O", 0.3809, 0.8955, 0.4819], ["O", 0.2514, 0.5002, 0.8683], ["O", 0.8585, 0.4314, 0.7524], ["N", 0.5001, 0.8569, 0.5662], ["O", 0.9587, 0.8368, 0.8251], ["O", 0.5979, 0.2199, 0.7281], ["Sc", 0.7919, 0.8037, 0.6111], ["O", 0.2732, 0.9492, 0.8071], ["N", 0.0142, 0.1089, 0.5513], ["O", 0.5303, 0.5528, 0.5172], ["O", 0.2822, 0.5232, 0.7788], ["O", 0.6235, 0.445, 0.57], ["O", 0.8785, 0.2748, 0.6948], ["O", 0.9454, 0.1147, 0.8806], ["O", 0.6641, 0.4035, 0.6929], ["Nb", 0.1482, 0.072, 0.5259], ["O", 0.8209, 0.8352, 0.6754], ["N", 0.5248, 0.1081, 0.5685], ["N", 0.0081, 0.6931, 0.496], ["O", 0.4157, 0.2622, 0.689], ["Nb", 0.0849, 0.7574, 0.5375], ["N", 0.4804, 0.5247, 0.9137], ["O", 0.331, 0.2128, 0.608], ["O", 0.5744, 0.0295, 0.8909], ["O", 0.038, 0.3548, 0.5707], ["O", 0.6185, 0.2548, 0.6319], ["Sc", 0.5891, 0.6253, 0.7203], ["O", 0.9452, 0.5251, 0.683], ["Sc", 0.8618, 0.5277, 0.9055], ["O", 0.0012, 0.9167, 0.9005], ["O", 0.2337, 0.7622, 0.5122], ["O", 0.6528, 0.2355, 0.5083], ["Nb", 0.3825, 0.1772, 0.5605], ["O", 0.5697, 0.1508, 0.9698], ["O", 0.5994, 0.6853, 0.857], ["Nb", 0.9387, 0.2498, 0.5565], ["Nb", 0.3301, 0.0835, 0.7991], ["Nb", 0.8202, 0.432, 0.6958], ["Nb", 0.0252, 0.0735, 0.9348], ["O", 0.7871, 0.85, 0.8943], ["Nb", 0.8884, 0.5276, 0.6139], ["Sc", 0.3558, 0.4336, 0.7429], ["O", 0.1352, 0.0003, 0.9629], ["O", 0.7416, 0.4667, 0.4914], ["O", 0.38, 0.3851, 0.9752], ["O", 0.8962, 0.0428, 0.9598], ["Sc", 0.6238, 0.2682, 0.5615], ["O", 0.2173, 0.8311, 0.5855], ["N", 0.168, 0.9028, 0.6725], ["O", 0.1346, 0.632, 0.5646], ["O", 0.3595, 0.9878, 0.7009], ["O", 0.4539, 0.6241, 0.5988], ["O", 0.0579, 0.3048, 0.8353], ["Sc", 0.8909, 0.6823, 0.6986], ["O", 0.4772, 0.5089, 0.7116], ["O", 0.4209, 0.1006, 0.848], ["O", 0.2418, 0.5332, 0.9484], ["O", 0.0784, 0.5476, 0.8227], ["O", 0.605, 0.9843, 0.5024], ["O", 0.8452, 0.5541, 0.829], ["O", 0.5237, 0.7643, 0.7477], ["O", 0.4326, 0.918, 0.9763], ["O", 0.1201, 0.4613, 0.512], ["O", 0.1936, 0.1541, 0.6629], ["Sc", 0.3089, 0.1558, 0.8872], ["Nb", 0.5361, 0.7424, 0.8064], ["Sc", 0.3934, 0.5692, 0.66], ["N", 0.0497, 0.1074, 0.7156], ["Nb", 0.0675, 0.1495, 0.8454], ["O", 0.0958, 0.9262, 0.5225], ["O", 0.3067, 0.7598, 0.7144], ["O", 0.9589, 0.1919, 0.628], ["Nb", 0.3436, 0.4525, 0.9197], ["O", 0.2122, 0.421, 0.6171], ["O", 0.8369, 0.5408, 0.5615], ["O", 0.5821, 0.7395, 0.9429]]}, "structure_after_r2scan": {"lattice_angstrom": [[12.219, 0.0, 0.0], [0.0, 12.219, 0.0], [0.0, 0.0, 33.489]], "sites_fractional": [["In", 0.9839, 0.9964, 0.4452], ["In", 0.2332, 0.2216, 0.4583], ["In", 0.0339, 0.5128, 0.4683], ["In", 0.2657, 0.7789, 0.4536], ["In", 0.5027, 0.9602, 0.4526], ["In", 0.7551, 0.279, 0.4671], ["In", 0.5144, 0.5163, 0.4564], ["In", 0.8496, 0.7366, 0.472], ["As", 0.1282, 0.3726, 0.4158], ["As", 0.3846, 0.1178, 0.4149], ["As", 0.1217, 0.8712, 0.4067], ["As", 0.3764, 0.6308, 0.4126], ["As", 0.6248, 0.376, 0.4122], ["As", 0.8563, 0.1386, 0.4118], ["As", 0.6474, 0.8491, 0.4129], ["As", 0.8886, 0.6048, 0.4118], ["In", 0.9971, 0.2491, 0.3668], ["In", 0.2534, 0.0035, 0.3654], ["In", 0.9937, 0.7406, 0.3643], ["In", 0.2499, 0.4977, 0.3665], ["In", 0.4987, 0.2489, 0.3662], ["In", 0.7421, 0.9958, 0.3666], ["In", 0.5081, 0.7558, 0.3649], ["In", 0.7481, 0.5011, 0.3654], ["As", 0.125, 0.125, 0.3193], ["As", 0.375, 0.375, 0.3193], ["As", 0.125, 0.625, 0.3193], ["As", 0.375, 0.875, 0.3193], ["As", 0.625, 0.125, 0.3193], ["As", 0.875, 0.375, 0.3193], ["As", 0.625, 0.625, 0.3193], ["As", 0.875, 0.875, 0.3193], ["In", 0.0, 0.0, 0.2736], ["In", 0.25, 0.25, 0.2736], ["In", 0.0, 0.5, 0.2736], ["In", 0.25, 0.75, 0.2736], ["In", 0.5, 0.0, 0.2736], ["In", 0.75, 0.25, 0.2736], ["In", 0.5, 0.5, 0.2736], ["In", 0.75, 0.75, 0.2736], ["As", 0.125, 0.375, 0.228], ["As", 0.375, 0.125, 0.228], ["As", 0.125, 0.875, 0.228], ["As", 0.375, 0.625, 0.228], ["As", 0.625, 0.375, 0.228], ["As", 0.875, 0.125, 0.228], ["As", 0.625, 0.875, 0.228], ["As", 0.875, 0.625, 0.228], ["In", 0.0, 0.25, 0.1824], ["In", 0.25, 0.0, 0.1824], ["In", 0.0, 0.75, 0.1824], ["In", 0.25, 0.5, 0.1824], ["In", 0.5, 0.25, 0.1824], ["In", 0.75, 0.0, 0.1824], ["In", 0.5, 0.75, 0.1824], ["In", 0.75, 0.5, 0.1824], ["As", 0.125, 0.125, 0.1368], ["As", 0.375, 0.375, 0.1368], ["As", 0.125, 0.625, 0.1368], ["As", 0.375, 0.875, 0.1368], ["As", 0.625, 0.125, 0.1368], ["As", 0.875, 0.375, 0.1368], ["As", 0.625, 0.625, 0.1368], ["As", 0.875, 0.875, 0.1368], ["In", 0.0001, 0.0061, 0.0887], ["In", 0.2442, 0.2504, 0.0902], ["In", 0.0036, 0.4976, 0.0916], ["In", 0.246, 0.7527, 0.0905], ["In", 0.4969, 0.0024, 0.0906], ["In", 0.7454, 0.255, 0.0899], ["In", 0.501, 0.5029, 0.0894], ["In", 0.751, 0.7489, 0.0926], ["As", 0.116, 0.372, 0.0421], ["As", 0.3665, 0.1248, 0.044], ["As", 0.136, 0.8857, 0.0436], ["As", 0.3781, 0.6321, 0.0424], ["As", 0.6284, 0.3866, 0.0399], ["As", 0.873, 0.1411, 0.0428], ["As", 0.628, 0.8744, 0.0486], ["As", 0.8815, 0.6274, 0.0482], ["In", 0.9602, 0.2948, 0.9914], ["In", 0.274, 0.9947, 0.9879], ["In", 0.9918, 0.7687, 0.0042], ["In", 0.2679, 0.4805, 0.004], ["In", 0.4841, 0.2627, 0.0015], ["In", 0.7668, 0.9866, 0.0011], ["In", 0.5002, 0.7651, 0.9971], ["In", 0.7635, 0.5183, 0.9965], ["Nb", 0.6054, 0.5804, 0.9031], ["Nb", 0.5316, 0.3097, 0.6632], ["Sc", 0.1116, 0.8524, 0.8128], ["Sc", 0.1209, 0.5033, 0.6747], ["Nb", 0.5151, 0.0121, 0.9422], ["O", 0.8052, 0.9528, 0.7311], ["O", 0.6415, 0.8394, 0.6316], ["O", 0.5175, 0.6735, 0.6687], ["N", 0.7563, 0.6204, 0.9432], ["Nb", 0.0161, 0.1978, 0.6748], ["O", 0.5329, 0.8615, 0.8179], ["O", 0.3069, 0.2871, 0.8976], ["O", 0.3117, 0.474, 0.5544], ["O", 0.8735, 0.6334, 0.6305], ["Nb", 0.5744, 0.0136, 0.8311], ["O", 0.5721, 0.9431, 0.7014], ["O", 0.4737, 0.0409, 0.7754], ["O", 0.7596, 0.0406, 0.6543], ["Nb", 0.5806, 0.2606, 0.7751], ["Nb", 0.0321, 0.7555, 0.8981], ["O", 0.8695, 0.4176, 0.964], ["O", 0.1028, 0.3215, 0.6799], ["Nb", 0.7221, 0.9266, 0.6857], ["O", 0.7449, 0.5575, 0.7066], ["N", 0.133, 0.7019, 0.7827], ["Sc", 0.2409, 0.5865, 0.8114], ["O", 0.1384, 0.0754, 0.8884], ["Sc", 0.2648, 0.2798, 0.6498], ["O", 0.2182, 0.1441, 0.825], ["Nb", 0.5437, 0.7335, 0.6093], ["N", 0.82, 0.3783, 0.6327], ["O", 0.2395, 0.6233, 0.6468], ["Nb", 0.1919, 0.0152, 0.6956], ["O", 0.1183, 0.0888, 0.4711], ["O", 0.7063, 0.4716, 0.8908], ["O", 0.6611, 0.3876, 0.7791], ["O", 0.3937, 0.6603, 0.8127], ["O", 0.2742, 0.4335, 0.6808], ["O", 0.0602, 0.6585, 0.6996], ["O", 0.6428, 0.9198, 0.9585], ["Sc", 0.9578, 0.9886, 0.7502], ["Sc", 0.445, 0.8216, 0.6991], ["Sc", 0.916, 0.9369, 0.5436], ["Nb", 0.7317, 0.7809, 0.9416], ["O", 0.2795, 0.099, 0.7425], ["O", 0.0601, 0.7204, 0.9506], ["Sc", 0.3332, 0.8513, 0.5423], ["O", 0.0719, 0.4891, 0.6198], ["Nb", 0.7065, 0.5353, 0.5328], ["O", 0.6699, 0.666, 0.588], ["O", 0.448, 0.2946, 0.5532], ["Sc", 0.4563, 0.0814, 0.7178], ["O", 0.9416, 0.6396, 0.8812], ["O", 0.8771, 0.6353, 0.7606], ["O", 0.2844, 0.0086, 0.5565], ["Nb", 0.4616, 0.4556, 0.5685], ["N", 0.454, 0.4001, 0.6271], ["Sc", 0.8725, 0.9387, 0.8553], ["O", 0.032, 0.2065, 0.947], ["Nb", 0.6055, 0.9442, 0.5549], ["O", 0.6108, 0.1651, 0.8177], ["O", 0.7827, 0.1982, 0.575], ["Nb", 0.1555, 0.4447, 0.5656], ["O", 0.7207, 0.9804, 0.8315], ["O", 0.7616, 0.9155, 0.5679], ["O", 0.9534, 0.794, 0.5684], ["O", 0.0907, 0.8897, 0.7474], ["Nb", 0.1014, 0.4118, 0.8563], ["O", 0.0107, 0.4303, 0.8972], ["N", 0.006, 0.0138, 0.809], ["O", 0.3631, 0.0613, 0.9339], ["O", 0.4354, 0.298, 0.7753], ["O", 0.8339, 0.8235, 0.9828], ["O", 0.6385, 0.6034, 0.7785], ["O", 0.8947, 0.2607, 0.5054], ["Sc", 0.9583, 0.6457, 0.8142], ["Nb", 0.7751, 0.5148, 0.7769], ["O", 0.8885, 0.902, 0.4862], ["Sc", 0.7839, 0.198, 0.6369], ["O", 0.3913, 0.8105, 0.6376], ["O", 0.2603, 0.1812, 0.5192], ["O", 0.1516, 0.7565, 0.8645], ["Nb", 0.1522, 0.7516, 0.73], ["O", 0.7284, 0.6712, 0.508], ["Nb", 0.2432, 0.777, 0.638], ["O", 0.3714, 0.8889, 0.4834], ["O", 0.2464, 0.4734, 0.8638], ["O", 0.8542, 0.4043, 0.7479], ["N", 0.498, 0.8289, 0.5646], ["O", 0.9526, 0.806, 0.8292], ["O", 0.5908, 0.1909, 0.7255], ["Sc", 0.7966, 0.7661, 0.6079], ["O", 0.2631, 0.9185, 0.8022], ["N", 0.0123, 0.0947, 0.55], ["O", 0.5287, 0.533, 0.5173], ["O", 0.2637, 0.4869, 0.7689], ["O", 0.6235, 0.418, 0.5672], ["O", 0.8696, 0.2455, 0.692], ["O", 0.932, 0.0959, 0.8777], ["O", 0.6571, 0.3736, 0.6882], ["Nb", 0.1466, 0.0534, 0.5263], ["O", 0.8132, 0.7979, 0.6718], ["N", 0.5246, 0.0804, 0.5641], ["N", 0.0095, 0.6707, 0.4941], ["O", 0.4051, 0.2457, 0.6902], ["Nb", 0.0839, 0.7319, 0.5377], ["N", 0.4754, 0.5008, 0.9097], ["O", 0.3607, 0.1722, 0.6152], ["O", 0.5622, 0.0096, 0.889], ["O", 0.9902, 0.364, 0.5728], ["O", 0.6124, 0.2223, 0.6292], ["Sc", 0.5829, 0.5999, 0.7185], ["O", 0.941, 0.4941, 0.6803], ["Sc", 0.858, 0.506, 0.9082], ["O", 0.986, 0.9023, 0.9011], ["O", 0.2337, 0.7392, 0.5123], ["O", 0.6426, 0.2181, 0.5041], ["Nb", 0.3827, 0.1477, 0.5636], ["O", 0.5611, 0.1363, 0.9673], ["O", 0.5939, 0.6593, 0.8553], ["Nb", 0.9266, 0.2309, 0.5572], ["Nb", 0.3188, 0.0538, 0.7961], ["Nb", 0.8112, 0.4037, 0.6922], ["Nb", 0.0102, 0.061, 0.9331], ["O", 0.7798, 0.8263, 0.8939], ["Nb", 0.9116, 0.4861, 0.6121], ["Sc", 0.351, 0.396, 0.7358], ["O", 0.1198, 0.9937, 0.9632], ["O", 0.7468, 0.4478, 0.4919], ["O", 0.3757, 0.3682, 0.9729], ["O", 0.8787, 0.0356, 0.9576], ["Sc", 0.6184, 0.2436, 0.5585], ["O", 0.2113, 0.8014, 0.585], ["N", 0.1585, 0.8772, 0.6706], ["O", 0.1169, 0.6016, 0.5626], ["O", 0.3537, 0.9649, 0.6958], ["O", 0.4542, 0.5972, 0.5983], ["O", 0.0488, 0.2805, 0.8323], ["Sc", 0.8847, 0.6526, 0.6944], ["O", 0.4695, 0.4848, 0.7092], ["O", 0.408, 0.0713, 0.845], ["O", 0.2383, 0.5141, 0.9445], ["O", 0.0709, 0.5201, 0.8207], ["O", 0.6101, 0.9524, 0.5016], ["O", 0.8379, 0.5233, 0.8254], ["O", 0.5173, 0.7383, 0.7458], ["O", 0.4236, 0.9052, 0.9757], ["O", 0.1166, 0.4197, 0.5126], ["O", 0.182, 0.1267, 0.6575], ["Sc", 0.2972, 0.1324, 0.8843], ["Nb", 0.5289, 0.7123, 0.8043], ["Sc", 0.3926, 0.5435, 0.657], ["N", 0.0437, 0.0826, 0.7123], ["Nb", 0.0549, 0.1254, 0.8428], ["O", 0.0972, 0.9078, 0.5224], ["O", 0.2979, 0.7409, 0.7136], ["O", 0.9521, 0.1716, 0.6245], ["Nb", 0.3383, 0.4303, 0.9162], ["O", 0.206, 0.332, 0.5983], ["O", 0.8376, 0.5223, 0.563], ["O", 0.5731, 0.7183, 0.9421]]}, "definitions": "The barrier for holes is the channel's valence edge less the insulator's, and that for electrons is the insulator's conduction edge less the channel's. By our own rule, the glass's valence edge passes over one filled level for every 20 anions, which in oxides usually puts it 0.2 to 0.7 eV under the highest, and with nitrogen can put it further. Its conduction edge passes over up to as many empty levels that are spread over fewer than ten atoms.", "run_times": ["r²SCAN and HSE06 on the channel's crystal in our DFT code (8 atoms): 52 s on 16 vCPUs (AMD EPYC).", "melt, quench and vibrations of the glass with PET-MAD, 6 runs (105 atoms): 1,361 to 3,015 s each on 4 vCPUs (AMD EPYC, Intel Xeon).", "r²SCAN relaxation of the glass in our DFT code, 6 runs (105 atoms): 196 to 977 s each on 16 vCPUs (AMD EPYC, Intel Xeon).", "levels of the glass in our DFT code, once with HSE06 and twice with dielectric-dependent PBE0, 6 runs (105 atoms): 303 to 821 s each on 16 vCPUs (AMD EPYC, Intel Xeon).", "melt and quench of the insulator on the channel with PET-MAD, 10 runs (249 atoms): 720 to 1,982 s each on 16 vCPUs (AMD EPYC, Intel Xeon).", "r²SCAN relaxation of the stack in our DFT code, 10 runs (249 atoms): 350 to 1,482 s each on 16 vCPUs (AMD EPYC, Intel Xeon)."]}